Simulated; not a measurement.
{"formula": "C24H24I2S2Si2", "space_group": "P-1", "property": "effective masses", "method": {"name": "r²SCAN+rVV10 without spin–orbit coupling or phonons, as the bare bands' conductivity masses, averaged over each edge's carriers at 300 K", "program": "The DFT code and BoltzTraP2 26.3.1"}, "notes": ["A carrier's mass is the harmonic mean over directions.", "The distance to the next band is the least at one k-point, among the states within 0.1 eV of the edge.", "A density-of-states mass gives the effective density of states at 300 K, and can lie under the conductivity mass where a band isn't parabolic.", "Values are capped at 50 mₑ. A heavier mass is only rough, and the interpolation's noise can make it far too light.", "Coordinates of k are in the reciprocal axes of the conventional cell."], "caution": "The crystal's structure or ground state is in some doubt; see the notes after the results.", "values": {"electron_mass_mₑ": 6.2, "electron_masses_by_direction_mₑ": {"at 7° from the normal to the bc plane": 2.7, "at 2° from b": 9.7, "at 2° from the normal to the ab plane": "over 50"}, "electron_density_of_states_mass_mₑ": 5.1, "effective_density_of_conduction_states_at_300_K_per_cm3": 2.9e+20, "conduction_bottom_at": "zone-boundary point k = (0.5, 0.5, 0)", "distance_to_the_next_conduction_band_eV": 1.2, "hole_mass_mₑ": 3.3, "hole_masses_by_direction_mₑ": {"at 8° from the normal to the bc plane": 1.3, "at 5° from b": 8.2, "at 3° from the normal to the ab plane": "over 50"}, "hole_density_of_states_mass_mₑ": 3.8, "effective_density_of_valence_states_at_300_K_per_cm3": 1.8e+20, "valence_top_at": "zone-boundary point k = (0, 0.5, −0.5)", "distance_to_the_next_valence_band_eV": 0.88}, "structure": {"cell": {"a": 6.617, "b": 7.386, "c": 13.183, "alpha": 88.66, "beta": 82.13, "gamma": 76.14}, "sites": [["Si", "2i", 0.1134, 0.0757, 0.2021], ["C", "2i", 0.0479, 0.3965, 0.5877], ["C", "2i", 0.0341, 0.8912, 0.1329], ["C", "2i", 0.1354, 0.7897, 0.72], ["C", "2i", 0.1562, 0.496, 0.4142], ["C", "2i", 0.205, 0.3885, 0.5048], ["C", "2i", 0.2389, 0.2204, 0.1069], ["C", "2i", 0.3051, 0.659, 0.7438], ["C", "2i", 0.2958, 0.9713, 0.2953], ["C", "2i", 0.3153, 0.4894, 0.3301], ["C", "2i", 0.4098, 0.2747, 0.5065], ["C", "2i", 0.4421, 0.7313, 0.5774], ["C", "2i", 0.4863, 0.6218, 0.6669], ["H", "2i", -0.035, 0.7989, 0.1853], ["H", "2i", 0.0835, 0.0447, 0.9162], ["H", "2i", 0.0857, 0.3157, 0.6554], ["H", "2i", 0.1563, 0.2471, 0.0399], ["H", "2i", 0.1685, 0.805, 0.0843], ["H", "2i", 0.2291, 0.8795, 0.3493], ["H", "2i", 0.2437, 0.3541, 0.1387], ["H", "2i", 0.2792, 0.5715, 0.2627], ["H", "2i", 0.3327, 0.0797, 0.3394], ["H", "2i", 0.4012, 0.1445, 0.0819], ["H", "2i", 0.4448, 0.1915, 0.5736], ["H", "2i", 0.4429, 0.8881, 0.2547], ["S", "2i", 0.1875, 0.8702, 0.5952], ["I", "2i", 0.3109, 0.5151, 0.8827]], "relaxed_in": "r²SCAN+rVV10", "starting_structure": "a measured one from the Crystallography Open Database"}, "ground_state": {"method": "r²SCAN+rVV10", "program": "dft", "energy_above_hull_meV_per_atom": 172, "magnetic_order": "none"}, "notes_on_the_results": {"notes": ["Electrons, whose edge lies at the zone-boundary point k = (0.5, 0.5, 0): 2.68 mₑ at 7° from the normal to the bc plane, 9.66 at 2° from b and 140 at 2° from the normal to the ab plane, with a harmonic mean of 6.20. Their density-of-states mass, with all bands and valleys, is 5.14 mₑ. At the edge's own wavevector, the next band lies 1.32 eV higher. Among the states within 0.1 eV of the edge, that vertical distance falls to about 1.20 eV.", "Holes, whose edge lies at the zone-boundary point k = (0, 0.5, −0.5): 1.29 mₑ at 8° from the normal to the bc plane, 8.17 at 5° from b and 60 at 3° from the normal to the ab plane, with a harmonic mean of 3.29. Their density-of-states mass, with all bands and valleys, is 3.79 mₑ. At the edge's own wavevector, the next band lies 1.09 eV lower. Among the states within 0.1 eV of the edge, that vertical distance falls to about 0.88 eV.", "The remaining notes are on the crystal's structure and ground state.", "In our tests on crystals of molecules, so narrow a gap in r²SCAN+rVV10 was typically 25 to 40% narrower than HSE06's, which may itself be too narrow."], "on_the_method": {"known_error": "We have no test on crystals of molecules or on bands as narrow as its electrons' and holes', whose masses depend strongly on the functional, and whose real carriers often hop as small polarons."}}, "run_times": {"this_property": ["r²SCAN+rVV10 single point with band energies, 5 runs (54 atoms, 18 k-points): from 16 s (bands at 53 k-points) to 46 s (bands at 284 k-points) on 16 vCPUs (AMD EPYC), summing to 2.5 min.", "BoltzTraP2, band interpolation and Boltzmann transport (54 atoms, 2 bands, 448 irreducible k-points): 6 s on 4 vCPUs (AMD EPYC).", "Together these used 41 vCPU-minutes."]}}